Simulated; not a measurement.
{"material": "perovskite SrTiO₃, as a (111) film at −0.5% biaxial strain", "wanted": "its permittivity, soft modes and gap, as a capacitor's dielectric", "series": ["perovskite SrTiO₃, as a (hkl) film at −0.5% biaxial strain: the film's plane changes", "perovskite SrTiO₃, as a (111) film under biaxial strain: the strain changes"], "method": "Plane-wave PAW DFT in VASP 6.6.1 (a patched build, r10), at 0 K and without spin, in a neutral periodic cell, Sr₄Ti₄O₁₂. It has a cutoff of 600 eV, mostly the GW potentials, a correction for Pulay stress, and 16 k-points, moved a quarter of a step off Γ. The learned potential PET-MAD searched for distortions from 33 shaken starts, and PBEsol relaxed its lowest 3 minima and went on from the lowest. Each functional relaxed the atoms and the lattice itself, and went on downhill wherever a vibration at Γ was unstable, alone or with a strain, whose stiffness was taken from the learned potential. So only distortions with this cell's period were tried. The film is a bulk cell with no surfaces, which can stretch and shear out of its plane. Its strain is counted from the stress-free cell's lattice in the same functional, made cubic at its own volume, and is positive in tension. Force constants are by central differences: along all 57 directions in PBEsol, and along the soft and polar ones (13 in r²SCAN+rVV10 and 13 in the LDA) in the others, with PBEsol's between the rest. Optical permittivities and Born charges are by perturbation theory, which VASP doesn't have for meta-GGAs. So each permittivity that is labelled r²SCAN+rVV10 has that functional's structure and forces, but PBEsol's optical part and Born charges on that structure. For fields of 1 MV/cm, the atoms are relaxed at fixed strain under the field's forces on their zero-field Born charges, with the symmetry that the field leaves. Gaps are on a finer mesh through Γ. A hybrid's is for the r²SCAN+rVV10 structure, as PBEsol's gap there plus the hybrid's change from it on a coarse mesh. The dielectric-dependent hybrid is PBE0 with its share of exact exchange set to 1 over PBEsol's mean optical permittivity there.", "definitions": "Permittivities are relative and at fixed strain, for one domain with classical ions at 0 K, and have no part from moving walls, hopping defects or carriers. a, b and c are the conventional axes of the ideal perovskite structure, as this cell deforms them. Where it shears them, values along a, b and c are along the three perpendicular directions that lie nearest to them. A mean is a third of the trace. A numerical range is for every force constant being 0.1 eV/Å² stiffer or softer, and a permittivity is given as over a value where a direction that carries a dipole is too flat to resolve. The permittivity between two fields is the change in electric displacement over the change in field, each applied to the relaxed cell. An axis's soft mode is the lowest transverse vibration that gives at least a tenth of the ions' permittivity along it, or else the one that gives most. Where several give about a tenth, a slight change in the forces can change which that is. Even with no strain, a film's plane can split equal vibrations, and so their share. A negative frequency is an imaginary one. A polar distortion is one that allows a polarisation which the ions on their ideal sites wouldn't, and may be only a dopant's off-centring. Shifts are from the nearest ideal sites, less the anions' mean shift. Their polarisation has no part from the electrons, and includes that of the atoms that move around a dopant or vacancy, which isn't ferroelectricity. Space groups hold within 0.012 Å, and coordinations are Hoppe's effective ones. A cell's framework is the bonds of the cations on Ti's sites, up to 1.3 times each one's mean length. The cell counts as its phase while it keeps most of the ideal framework's bonds, gains few others, and keeps roughly its shape, so it may be tilted, distorted, or rebuilt around a dopant.", "known_errors": ["Against measurements, where the first method is judged by marks that were set beforehand. In these checks alone, a cell with any polar distortion counts as having a 1/ε of 0, since none of the measured crystals is ferroelectric.", "1/ε of titanates and KTaO₃ at room temperature, in r²SCAN+rVV10, PBEsol and the LDA: 5 values are off by a mean 46%, 61% and 32%, or with signs −43%, −61% and −12% (mark 20%). That misses. Scored again afterwards, with each polar cell's own permittivity: 5 values are off by a mean 36%, 42% and 32%, or with signs −33%, −41% and −12%.", "1/ε of rutile, titanates and BaZrO₃ under 50 K, in r²SCAN+rVV10, PBEsol and the LDA: 6 values are off by a mean 32%, 49% and 31%, or with signs −27%, −49% and −2.7% (mark 20%). That misses.", "1/ε between undoped oxides or their axes, in r²SCAN+rVV10, PBEsol and the LDA: 20 changes are off by 23%, 24% and 26% of their mean size (mark 50%); the sign is right in 20, 20 and 20 of 20 (mark 80%). That passes. Scored again afterwards, with each polar cell's own permittivity: 20 changes are off by 24%, 26% and 26% of their mean size; the sign is right in 20, 19 and 20 of 20.", "Whether a crystal, alloy or strained film is ferroelectric when cold, in r²SCAN+rVV10, PBEsol and the LDA: it's right in 17, 15 and 17 of 19 (mark 80%). That passes.", "Anatase's soft mode under strain, with no measurement on strained rutile, in r²SCAN+rVV10, PBEsol and the LDA: 3 changes are off by 113%, 121% and 62% of their mean size (mark 50%); the sign is right in 3, 3 and 3 of 3 (mark 100%). That misses.", "SrTiO₃'s permittivity between ±1 MV/cm at room temperature, from a fit that is probably extrapolated, and which of two directions in rutile a field lowers more, in r²SCAN+rVV10, PBEsol and the LDA: 1 value is off by 39%, 54% and 17%, or with signs 39%, 54% and 17% (mark 30%); the sign is right in 1, 1 and 1 of 1 (mark 100%). That misses.", "Undoped oxides' soft modes at room temperature, in r²SCAN+rVV10, PBEsol and the LDA: 11 values are off by a mean 17%, 27% and 15%, or with signs −14%, −27% and −9% (mark 15%). That misses.", "Lattice constants from rutile to RuO₂, IrO₂ and SnO₂, in r²SCAN+rVV10, PBEsol and the LDA: 6 changes are off by 10%, 17% and 16% of their mean size (mark 20%); the sign is right in 6, 6 and 6 of 6 (mark 100%). That passes.", "Undoped oxides' lattice constants at room temperature, in r²SCAN+rVV10, PBEsol and the LDA: 12 values are off by a mean 0.2%, 0.3% and 1.2%, or with signs −0.2%, −0.3% and −1.2% (mark 0.5%). That passes.", "Undoped oxides' optical permittivity, which for the first method is PBEsol's on its structure, in r²SCAN+rVV10, PBEsol and the LDA: 7 values are off by a mean 15%, 16% and 15%, or with signs 15%, 16% and 15% (mark 10%). That misses.", "Undoped oxides' gaps, mostly optical ones, in HSE06, the dielectric-dependent hybrid, r²SCAN+rVV10, PBEsol and the LDA: 18 values are off by a mean 8%, 6%, 29%, 42% and 40%, or with signs −2.6%, 3.0%, −29%, −42% and −40% (mark 10%); 11 changes are off by 38%, 20%, 38%, 48% and 43% of their mean size (mark 50%); the sign is right in 10, 11, 10, 9 and 10 of 11 (mark 80%). That passes.", "Undoped SrTiO₃ is slightly ferroelectric here in r²SCAN+rVV10 and PBEsol, but not in the LDA, so a change that undoes this can raise its permittivity. The real crystal isn't polar even when cold, because of its ions' quantum motion, which is left out here.", "A ferroelectric cell's permittivity is that of one frozen domain. So a dopant or strain that makes it more polar can lower it here, and yet raise it at room temperature, by bringing the Curie point nearer. No such permittivity has a check against measurements.", "A finer k-mesh moved a soft mode's force constant by up to 0.1 eV/Å² in rutile, anatase and SrTiO₃, which is about 3% of a permittivity of 100, and 30% of one of 1,000. Equivalent axes can differ by as much. Four cases were repeated whole on finer meshes, which moved their gaps by under 1%.", "In the first 63 repeats in Quantum ESPRESSO, with other potentials, PBEsol's 1/ε differed by a median 3%. Soft crystals differed more: KTaO₃'s permittivity was about 330 here and 2,500 there, and BaO's 109 and 75.", "The learned potential slightly favours polar forms. Of the first 135 cells that were searched again from another seed, two ended lower, by 1 and 4 meV per formula unit. "], "doubts": ["Some of these results are doubtful; see the notes after them."], "static_permittivity_normal_to_the_film": {"PBEsol": 790, "LDA": 408}, "static_permittivity_along_a_b_c": {"PBEsol": [400, 1250, 350], "LDA": [462, 330, 467]}, "mean_static_permittivity": {"PBEsol": 670, "LDA": 420}, "principal_static_permittivities": {"PBEsol": [285, 434, 1290], "LDA": [312, 436, 510]}, "optical_permittivity_along_a_b_c": {"PBEsol": [6.23, 6.29, 6.2], "LDA": [6.33, 6.36, 6.31]}, "normal to the film": {"static_permittivity's_numerical_range": {"PBEsol": [491, "no upper bound"], "LDA": [354, 483]}, "permittivity_between_fields_of_±1_MV_per_cm": {"PBEsol": 304, "LDA": 218}, "polarisation_gained_in_each_field_uC_per_cm2": {"PBEsol": [35.4, 18.18], "LDA": [19.18, 19.18]}, "energy_stored_in_each_field_J_per_cm3": {"PBEsol": [5.73, 5.71], "LDA": [7.47, 7.47]}}, "its_share_of_the_ions'_permittivity": {"PBEsol": [0.14, 0.35, 0.11], "LDA": [0.36, 0.83, 0.66]}, "the_cell's_lowest_and_highest_optical_vibration_per_cm": {"PBEsol": [28, 826]}, "gap_eV": {"PBEsol": 2.03, "LDA": 1.99, "HSE06": 3.44, "dielectric-dependent hybrid": 3.35}, "dielectric-dependent_hybrid's_share_of_exact_exchange": 0.158, "space_group": {"r²SCAN+rVV10": "P-1", "PBEsol": "P1, with a polar distortion", "LDA": "P-1"}, "a_b_c_A": {"PBEsol": [3.879, 3.891, 3.881], "LDA": [3.839, 3.86, 3.84]}, "angles_deg": {"PBEsol": [89.6, 89.8, 89.7], "LDA": [89.5, 89.8, 89.6]}, "volume_per_formula_unit_A3": {"PBEsol": 58.58, "LDA": 56.89}, "mean_polar_shift_of_Ti_along_a_b_c_A": {"PBEsol": [-0.039, 0.02, -0.042], "LDA": [0.0, 0.0, 0.0]}, "polarisation_of_the_ions'_shifts_by_formal_charges_uC_per_cm2": {"PBEsol": 9.3, "LDA": 0.0}, "mean_angle_at_the_anions_that_join_octahedra_deg": {"PBEsol": 170.8, "LDA": 170.4}, "as_a_film": {"normal_along_a_b_c": [0.58, 0.58, 0.58], "mean_stress_in_the_plane_GPa": {"PBEsol": -1.5, "LDA": -1.8}, "energy_over_the_stress-free_cell_meV_per_formula_unit": {"PBEsol": 2.4, "LDA": 3.3}}, "changes": {"from": "perovskite SrTiO₃, as a (111) film at 0% biaxial strain", "1000 over the static permittivity normal to the film": {"PBEsol": -4.9, "LDA": 1.0, "methods_agree_on_the_sign": "no", "note": "In r²SCAN+rVV10 this change is only an estimate, since a direction in this cell is too flat to resolve. With a force constant of 0.02 eV/Å² there, 1000 over that cell's permittivity is 0.1, but it could be from 0 to 0.4."}, "1000 over the mean static permittivity": {"PBEsol": -1.8, "LDA": 1.3, "methods_agree_on_the_sign": "no", "note": "In r²SCAN+rVV10 this change is only an estimate, since a direction in this cell is too flat to resolve. With a force constant of 0.02 eV/Å² there, 1000 over that cell's permittivity is 0.2, but it could be from 0 to 0.6. In r²SCAN+rVV10 this change is only an estimate, since a direction in the cell that it's compared with is too flat to resolve. With a force constant of 0.02 eV/Å² there, 1000 over that cell's permittivity is 1.5, but it could be from 0 to 2.5."}, "the permittivity between fields of ±1 MV/cm normal to the film": {"PBEsol": -36.0, "LDA": -44.0, "methods_agree_on_the_sign": "yes"}, "the gap, in eV": {"PBEsol": -0.08, "LDA": 0.02, "HSE06": -0.07, "dielectric-dependent hybrid": -0.08, "methods_agree_on_the_sign": "too close to tell"}}, "notes_on_the_results": {"doubts": ["In r²SCAN+rVV10 and PBEsol a vibration that carries a dipole is so soft that the static permittivity normal to the film is uncertain by more than 20%.", "The functionals differ more than twofold on the static permittivity normal to the film.", "The cell has a polar distortion in PBEsol but not in r²SCAN+rVV10 and the LDA, so their static permittivities lie on opposite sides of a polar instability.", "In PBEsol a field of 1 MV/cm seems to switch the cell to another polarisation or form, which may even lie slightly lower, so the permittivity between the fields includes that jump, and may not be reversible.", "In PBEsol the cell is polar, so its permittivity may be a frozen ferroelectric's, and far from that at room temperature.", "In r²SCAN+rVV10 and PBEsol a vibration is so flat that the space group, and the directions of any tilts or polarisation, aren't settled."]}, "run_times": ["a search with the learned potential PET-MAD, 2 runs (20 atoms): 100 to 157 s each on 16 vCPUs (AMD EPYC).", "PBEsol relaxation in VASP, 6 runs (20 atoms): 125 to 321 s each on 16 vCPUs (AMD EPYC, Intel Xeon).", "PBEsol forces on displaced atoms in VASP, 6 runs (20 atoms): 610 to 1,395 s each on 16 vCPUs (AMD EPYC, Intel Xeon).", "r²SCAN+rVV10 relaxation in VASP, 4 runs (20 atoms): 293 to 1,249 s each on 16 vCPUs (AMD EPYC, Intel Xeon).", "PBEsol permittivity and Born charges by perturbation theory in VASP, 3 runs (20 atoms): 639 to 1,308 s each on 16 vCPUs (AMD EPYC).", "r²SCAN+rVV10 forces on displaced atoms in VASP, 6 runs (20 atoms): 473 to 993 s each on 16 vCPUs (AMD EPYC, Intel Xeon).", "r²SCAN+rVV10 relaxation under constant forces in VASP, 3 runs (20 atoms): 493 to 1,296 s each on 16 vCPUs (AMD EPYC, Intel Xeon).", "r²SCAN+rVV10 levels on a fine mesh in VASP (20 atoms): 260 s on 16 vCPUs (AMD EPYC).", "PBEsol relaxation under constant forces in VASP, 3 runs (20 atoms): 318 to 1,230 s each on 16 vCPUs (AMD EPYC).", "PBEsol levels on a fine mesh in VASP, 3 runs (20 atoms): 144 to 176 s each on 16 vCPUs (AMD EPYC, Intel Xeon).", "LDA relaxation in VASP, 2 runs (20 atoms): 341 to 856 s each on 16 vCPUs (AMD EPYC).", "LDA forces on displaced atoms in VASP, 3 runs (20 atoms): 135 to 653 s each on 16 vCPUs (AMD EPYC).", "LDA permittivity and Born charges by perturbation theory in VASP (20 atoms): 686 s on 16 vCPUs (AMD EPYC).", "LDA relaxation under constant forces in VASP (20 atoms): 224 s on 16 vCPUs (Intel Xeon).", "LDA levels on a fine mesh in VASP (20 atoms): 148 s on 16 vCPUs (AMD EPYC).", "HSE06 single point in VASP, 2 runs (20 atoms): 371 to 552 s each on 32 vCPUs (AMD EPYC, Intel Xeon).", "dielectric-dependent hybrid single point in VASP (20 atoms): 374 s on 32 vCPUs (AMD EPYC)."]}